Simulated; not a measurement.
{"formula": "YCo2", "space_group": "Fd-3m", "property": "orbital make-up of the electronic states", "method": {"name": "r²SCAN, with Löwdin's projections of the states", "program": "our DFT code", "known_error": "In our tests on 61 crystals, our DFT code and VASP agreed within 0.05 eV on a centre and 1 point on a share nine times in ten, but another choice of orbitals often changes a share by 10 to 60% of itself, and typically moves a centre by 0.1 eV, or by 0.3 for an early metal's d and 0.7 for a metal's p."}, "notes": ["Our DFT code projects the states on free atoms' orbitals, made orthogonal by Löwdin's method, and our own script averages over energy, so counts and shares are approximate.", "A shell's centre is the mean energy of the middle 80% of its filled states, over all its element's atoms, and its marks are the means around their 10% and 90% points. Its count includes its share of the bonds, so a formally empty shell has one too.", "Energies are from the Fermi level, and states are counted down to −12 eV, or −17 for Y 4d. A shell may have gaps between its marks, so its centre is a mean and needn't be a level. Weight in a distant band can pull a mark far out, and the centre too.", "Densities of states are of both spins, and are converged to about 5%, except beside narrow peaks and in dips. Those at the Fermi level are averaged over about 0.1 eV, so beside a steep edge they take in its tail.", "The rest of the states lies in shells that aren't named, such as most elements' outer s, or in no orbital, as between the atoms. Most metals' empty p shells aren't projected on, so their neighbours' counts and shares take in part of that weight.", "The d shell of Y is wide enough to take in part of the neighbours' states, so its weight in the filled states and at the Fermi level can be too high.", "The remaining notes are on the crystal's structure and ground state.", "r²SCAN puts the magnetic metals Cr, Fe and Co too low in energy beside many of their compounds, so one that has been made can seem unstable, most of all where that element is among its competing phases.", "r²SCAN can give a metal moments that are too large, or that the real one lacks, and can choose the wrong order."], "values": {"filled_shells": {"Y 4d": {"electrons_per_atom": 2.4, "centre_eV": -2.39, "lower_mark_eV": -4.5, "upper_mark_eV": -0.7}, "Co 3d": {"electrons_per_atom": 7.8, "centre_eV": -2.2, "lower_mark_eV": -3.6, "upper_mark_eV": -0.7}}, "states_at_the_fermi_level_per_eV_per_atom": 1.05, "mean_states_per_eV_per_atom_in_ranges_from_the_fermi_level": {"−1.5 to 0 eV": 1.19, "−0.3 to 0 eV": 1.14, "0 to 0.3 eV": 0.72, "0 to 1.5 eV": 0.9}, "shares_at_the_fermi_level_percent": {"Co 3d": 81, "Y 4d": 10, "the rest": 9}, "states_at_the_fermi_level_per_eV_per_atom_of_its_element": {"Y 4d": 0.31, "Co 3d": 1.28}}, "structure": {"origin_choice": 2, "cell": {"a": 7.173}, "sites": [["Y", "8a", 0.125, 0.125, 0.125], ["Co", "16d", 0.5, 0.5, 0.5]], "relaxed_in": "r²SCAN", "starting_structure": "a measured one from the Crystallography Open Database"}, "ground_state": {"method": "r²SCAN", "program": "our DFT code", "energy_above_hull_meV_per_atom": 51, "magnetic_order": "ferromagnetic"}, "notes_on_the_results": {"notes": ["Within 1.5 eV of the Fermi level the density of states, per eV and atom and averaged over about 0.1 eV, is highest (2.10) at −1.30 eV. Within 1.5 eV of the Fermi level it is lowest (0.41) at +0.30 eV."]}, "run_times": {"this_property": ["Our DFT code, r²SCAN single point with density of states (6 atoms, 9×9×9 k-mesh, 16×16×16 k-mesh for the density of states, spin-polarised): 35 s on 4 vCPUs (AMD EPYC)."]}}